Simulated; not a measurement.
{"formula": "NaAg2F3", "space_group": "Pmmn", "property": "relaxed structure and formation energy", "method": {"name": "r²SCAN", "program": "dft", "known_error": "On oxides and halides in our tests, it missed measured formation enthalpies by 0.07 eV per atom and volumes by 1% on average. Its competing phases and elements may have used any of our builds. Put on one zero, their energies agreed within 0.13 meV per atom in nine of ten, but about one magnetic run in fifty ended in another state."}, "notes": ["A learned potential took the relaxation's first steps, and DFT finished it. No distortion of lower symmetry was looked for, except any that an order of spins or orbitals brings, so the crystal may be unstable against one.", "The hull is built from a list of measured and predicted phases of these elements, in the same method. Most of those were relaxed by a learned potential and then loosely by DFT, which in a few left the potential's cell as it was.", "In our tests the cohesive energies of 22 transition metals missed by 0.4 eV per atom on average, and a compound carries its elements' errors in proportion.", "A label such as F1 counts that element's sites, in the structure's order.", "The formation energy is relative to bcc Na, fcc Ag and F₂ molecules.", "Our list of phases has no other structure of this formula, so none was compared.", "r²SCAN puts Cu's and Ag's filled d levels too high, so such a compound's gap is typically 1 to 2 eV too narrow, and can close."], "structure": {"origin_choice": 2, "cell": {"a": 3.239, "b": 10.715, "c": 4.731}, "sites": [["Na", "2a", 0.25, 0.25, 0.1863], ["Ag", "4e", 0.25, 0.5746, 0.3106], ["F", "2a", 0.25, 0.25, 0.6855], ["F", "4e", 0.25, 0.6029, 0.8154]], "relaxed_in": "r²SCAN", "before_relaxation": {"source": "a calculated one from the Alexandria database", "space_group": "Pmmn", "origin_choice": 2, "cell": {"a": 3.346, "b": 10.89, "c": 4.805}, "sites": [["Na", "2a", 0.25, 0.25, 0.1879], ["Ag", "4e", 0.25, 0.5756, 0.3102], ["F", "2a", 0.25, 0.25, 0.6876], ["F", "4e", 0.25, 0.6026, 0.8137]]}}, "values": {"formation_energy_eV_per_atom": -1.747, "energy_above_hull_meV_per_atom": 10, "cohesive_energy_eV_per_atom": 3.32, "band_gap_eV": 0.81, "gap_is_direct": false, "least_direct_gap_eV": 1.19, "density_g_per_cm3": 5.98, "volume_Å3_per_atom": 13.68, "magnetic_order": "none", "dimensions_of_bonding": 3, "is_polar": false, "nearest_neighbours_Å": {"Na–F": 2.26, "Ag–F": 2.36}, "neighbours": {"Na": "6 F (4 at 2.26, 1 at 2.36 and 1 at 2.37 Å) [NaF₆ octahedron]", "Ag": "6 F at 2.36 to 2.57 Å and 2 Ag at 2.90 Å [AgF₆ octahedron, angles 78 to 109°]", "F1": "2 Na at 2.36 and 2.37 Å and 4 Ag at 2.48 Å", "F2": "2 Na at 2.26 Å and 4 Ag (1 at 2.36, 1 at 2.41 and 2 at 2.57 Å)"}, "shortest_distances_of_other_pairs_Å": {"Na–Na": 3.24, "Na–Ag": 3.42}, "lowest_mixture_of_other_formulas": [{"formula": "NaAgF2", "space_group": "P6_3/mmc", "share_of_atoms": 0.667, "formation_energy_eV_per_atom": -2.056, "structure_is_by_analogy": true}, {"formula": "AgF", "space_group": "P6_3/mmc", "share_of_atoms": 0.333, "formation_energy_eV_per_atom": -1.159, "structure_is_from": "our own calculations"}], "energy_above_that_mixture_meV_per_atom": 10}, "notes_on_the_results": {"notes": ["Through its 6 F, Na shares edges with 2 Na and 10 Ag, and corners with 2 Na (Na–F–Na 180°) and 4 Ag. Through its 6 F, Ag shares edges with 5 Na and 7 Ag, and corners with 2 Na and 4 Ag (Ag–F–Ag 165 to 179°).", "The AgF in the mixture lies 20 meV per atom below a measured form, which is in space group Fm-3m (COD 9008598).", "The relaxed crystal is itself among the listed phases, one from Alexandria.", "No lower state came from starting with parallel or opposed spins.", "The band gap is indirect, from a point near k = (0.46, 0.01, 0.5) to Γ. The least direct gap lies at Γ. Here k is in the reciprocal axes of the conventional cell."]}, "run_times": {"relaxation_and_ground_state": ["The learned potential PET-MAD, first guess at the structure, which DFT may not use (12 atoms): 13 s on 4 vCPUs (AMD EPYC).", "r²SCAN single point, 6 runs (12 atoms): from 9 s (72 k-points, light settings) to 24 s (256 k-points) on 4 vCPUs (Intel Xeon), summing to 1.7 min.", "r²SCAN single point (24 atoms, 48 k-points, spin-polarised, light settings): 18 s on 16 vCPUs (Intel Xeon).", "r²SCAN relaxation (12 atoms, 112 k-points, 6 steps): 36 s on 4 vCPUs (Intel Xeon).", "r²SCAN single point with band energies (12 atoms, 140 k-points, bands at 171 k-points): 17 s on 16 vCPUs (Intel Xeon).", "r²SCAN single point with band energies, 2 runs (12 atoms, 140 k-points): 13 s (bands at 28 k-points) and 14 s (bands at 10 k-points) on 4 vCPUs (Intel Xeon).", "Together these used 21 vCPU-minutes."]}}